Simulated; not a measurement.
{"formula": "Ca2PbSnTe4", "space_group": "P4/mmm", "property": "orbital make-up of the electronic states", "method": {"name": "r²SCAN+rVV10, with Löwdin's projections of the states", "program": "our DFT code", "known_error": "In our tests on 61 crystals, our DFT code and VASP agreed within 0.05 eV on a centre and 1 point on a share nine times in ten, but another choice of orbitals often changes a share by 10 to 60% of itself, and typically moves a centre by 0.1 eV, or by 0.3 for an early metal's d and 0.7 for a metal's p."}, "notes": ["Our DFT code projects the states on free atoms' orbitals, made orthogonal by Löwdin's method, and our own script averages over energy, so counts and shares are approximate.", "A shell's centre is the mean energy of the middle 80% of its filled states, over all its element's atoms, and its marks are the means around their 10% and 90% points. Its count includes its share of the bonds, so a formally empty shell has one too.", "Energies are from the valence-band top, and states are counted down to −17 eV. A shell may have gaps between its marks, so its centre is a mean and needn't be a level. Weight in a distant band can pull a mark far out, and the centre too.", "The shares of the highest filled and the lowest empty state are means over any states that are degenerate with them. Those within 0.3 eV can differ, since a flatter band nearby can outweigh that state.", "The rest of the states lies in shells that aren't named, such as most elements' outer s, or in no orbital, as between the atoms. Most metals' empty p shells aren't projected on, so their neighbours' counts and shares take in part of that weight.", "The empty d shell of Ca is projected on for the shares, and not for the counts.", "The d shell of Ca is wide enough to take in part of the neighbours' states, so its weight in the filled states can be too high.", "These states are calculated without spin–orbit coupling, which would split Pb 6p, Sn 5p and Te 5p, and could mix or swap the make-up of the band edges.", "The remaining notes are on the crystal's structure and ground state.", "The ground state's two gaps alone don't show whether spin–orbit coupling has inverted the bands.", "Without spin–orbit coupling, the gap in r²SCAN+rVV10 of a compound of Pb, Bi or Po can be far wider than the real one, as it is in PbTe and Bi₂Te₃.", "With spin–orbit coupling a gap in r²SCAN+rVV10 is usually too narrow, unless the bands are inverted, so it needn't be nearer the real one than the gap without."], "values": {"filled_shells": {"Pb 6s": {"electrons_per_atom": 1.9, "centre_eV": -8.1, "lower_mark_eV": -11.0, "upper_mark_eV": -2.5}, "Pb 6p": {"electrons_per_atom": 1.9, "centre_eV": null, "lower_mark_eV": null, "upper_mark_eV": -1.7}, "Sn 5s": {"electrons_per_atom": 1.9, "centre_eV": -6.26, "lower_mark_eV": -9.4, "upper_mark_eV": -1.0}, "Sn 5p": {"electrons_per_atom": 1.9, "centre_eV": null, "lower_mark_eV": null, "upper_mark_eV": -1.6}, "Te 5s": {"electrons_per_atom": 1.8, "centre_eV": -11.25, "lower_mark_eV": -11.9, "upper_mark_eV": -9.1}, "Te 5p": {"electrons_per_atom": 4.9, "centre_eV": -2.62, "lower_mark_eV": -4.5, "upper_mark_eV": -1.4}}, "shares_within_0.3_eV_of_the_valence_band_top_percent": {"Te 5p": 49, "Sn 5s": 29, "Ca 3d": 9, "Sn 5p": 6, "Pb 6p": 2, "Te 5s": 1, "Pb 6s": 1, "the rest": 3}, "shares_within_0.3_eV_of_the_conduction_band_bottom_percent": {"Sn 5p": 52, "Pb 6p": 28, "Te 5s": 12, "Te 5p": 4, "the rest": 4}, "shares_of_the_highest_filled_state_percent": {"Te 5p": 51, "Sn 5s": 33, "Ca 3d": 12, "Pb 6s": 2, "the rest": 2}, "shares_of_the_lowest_empty_state_percent": {"Sn 5p": 53, "Pb 6p": 24, "Te 5s": 18, "the rest": 5}}, "structure": {"cell": {"a": 4.518, "c": 12.788}, "sites": [["Ca", "2g", 0, 0, 0.2504], ["Pb", "1c", 0.5, 0.5, 0], ["Sn", "1d", 0.5, 0.5, 0.5], ["Te", "1a", 0, 0, 0], ["Te", "1b", 0, 0, 0.5], ["Te", "2h", 0.5, 0.5, 0.2529]], "relaxed_in": "r²SCAN+rVV10", "starting_structure": "a calculated one, made by putting other elements into a structure from the Materials Project or the Crystallography Open Database and relaxing it with the learned potential PET-OMat"}, "ground_state": {"method": "r²SCAN+rVV10", "program": "our DFT code", "energy_above_hull_meV_per_atom": 9, "magnetic_order": "none"}, "notes_on_the_results": {"notes": ["Part of Pb 6p lies far down, among the s bands, which pull its lower mark down to −11.1 eV, and can pull its centre too, which comes out at −4.07 eV, so neither is given as a value.", "Part of Sn 5p lies far down, among the s bands, which pull its lower mark down to −10.7 eV, and can pull its centre too, which comes out at −3.96 eV, so neither is given as a value."]}, "run_times": {"this_property": ["Our DFT code, r²SCAN+rVV10 single point with density of states, 2 runs (8 atoms, 147 k-points, 720-point k-mesh for the density of states): 20 s each on 16 vCPUs (Intel Xeon).", "Of these, the runs added for the analysis of the shells (methods run: r²SCAN+rVV10) used 5.3 vCPU-minutes.", "Of these, the runs added for the analysis of the band edges (methods run: r²SCAN+rVV10) used 5.3 vCPU-minutes.", "A calculation may also rest on runs that weren't added for it."]}}